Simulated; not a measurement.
{"formula": "YScRh", "space_group": "P-62m", "property": "Bader charges", "method": {"name": "r²SCAN, with Bader's analysis of the density", "program": "our DFT code", "known_error": "In our tests on over 100 crystals, our DFT code's and VASP's mean charges of an element differed by 0.01 e in the median, and by about 0.3 e at most, in perchlorates, where our DFT code's match a calculation with all the electrons."}, "notes": ["Sites are numbered by element in the order of the structure's list, and are given only where an element's atoms differ by 0.05 e or more.", "A Bader charge is not an oxidation state: in a salt it's usually smaller, and in an alloy it also counts how the atoms share the space.", "Our own script averages the atoms' charges, and gives any maximum of the density on a bond between two like atoms of a non-metal or metalloid to those atoms.", "Electrons between the atoms, as in an electride, count as an atom's unless the density has a maximum there."], "caution": "The crystal's structure or ground state is in some doubt; see the notes after the results.", "values": {"mean_charges_e": {"Y": 1.5, "Sc": 1.31, "Rh": -2.81}, "charges_of_unlike_sites_e": {"Rh1": -3.14, "Rh2": -2.64}, "mean_basin_volumes_Å3": {"Y": 17.2, "Sc": 13.0, "Rh": 35.6}}, "structure": {"cell": {"a": 7.036, "c": 4.608}, "sites": [["Y", "3f", 0.4108, 0, 0], ["Sc", "3g", 0.7415, 0, 0.5], ["Rh", "1a", 0, 0, 0], ["Rh", "2d", "1/3", "2/3", 0.5]], "relaxed_in": "r²SCAN", "starting_structure": "a calculated one from the Alexandria database"}, "ground_state": {"method": "r²SCAN", "program": "our DFT code", "energy_above_hull_meV_per_atom": 43, "magnetic_order": "none"}, "notes_on_the_results": {"notes": ["The remaining notes are on the crystal's structure and ground state.", "The crystal lies 43 meV per atom above another structure of this formula, one built by analogy with a form of TbRhSb, in space group Pnma."]}, "run_times": {"this_property": ["Our DFT code, r²SCAN single point with Bader charges (9 atoms, 539 k-points): 26 s on 4 vCPUs (Intel Xeon)."]}}